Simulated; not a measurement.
{"formula": "Ba2Fe5Ge4", "space_group": "P-1", "property": "relaxed structure and formation energy", "method": {"name": "r²SCAN", "program": "dft", "known_error": "On magnetic metals in our tests, it missed measured formation enthalpies by 0.08 eV per atom and volumes by 2% on average. Its competing phases and elements may have used any of our builds. Put on one zero, their energies agreed within 0.13 meV per atom in nine of ten, but about one magnetic run in fifty ended in another state."}, "notes": ["A learned potential took the relaxation's first steps, and DFT finished it. No distortion of lower symmetry was looked for, except any that an order of spins or orbitals brings, so the crystal may be unstable against one.", "The hull is built from a list of measured and predicted phases of these elements, in the same method. Most of those were relaxed by a learned potential and then loosely by DFT, which in a few left the potential's cell as it was.", "In our tests the cohesive energies of 22 transition metals missed by 0.4 eV per atom on average, and a compound carries its elements' errors in proportion.", "The states at the Fermi level are averaged over about 0.1 eV.", "A label such as Fe1 counts that element's sites, in the structure's order.", "The formation energy is relative to bcc Ba, ferromagnetic bcc Fe and diamond Ge.", "r²SCAN puts the magnetic metals Cr, Fe and Co too low in energy beside many of their compounds, so one that has been made can seem unstable, most of all where that element is among its competing phases. In our tests, the formation energies of CoSb, Co₂P, Zr₂Co, HfCo₂, FeGe, FeSi and Cr₃Si lay about 0.1 to 0.2 eV per atom above measured ones, but those of Pt's alloys with Cr or Fe (CrPt₃, FePt, FePt₃ and Fe₃Pt) lay about as far below.", "r²SCAN can give a metal moments that are too large, or that the real one lacks, and can choose the wrong order."], "caution": "Some of these results are doubtful; see the notes after them.", "values": {"formation_energy_eV_per_atom": -0.235, "energy_above_hull_meV_per_atom": 112, "cohesive_energy_eV_per_atom": 4.14, "band_gap_eV": 0.0, "states_at_fermi_level_per_eV_per_atom": 0.34, "unenhanced_sommerfeld_coefficient_mJ_per_K2_per_mol_of_atoms": 0.79, "density_g_per_cm3": 6.19, "volume_Å3_per_atom": 20.61, "magnetic_order": "antiferromagnetic", "kind_of_order_is_decided_in_this_method": true, "net_moment_μB_per_formula_unit": 0.0, "dimensions_of_bonding": 3, "is_polar": false, "nearest_neighbours_Å": {"Fe–Ge": 2.4, "Fe–Fe": 2.44, "Ba–Ge": 3.3}, "neighbours": {"Ba": "7 Ge at 3.30 to 3.62 Å, 8 Fe at 3.65 to 4.06 Å and 3 Ba (1 at 3.86 and 2 at 4.04 Å)", "Fe1": "6 Fe (2 at 2.44, 2 at 2.57 and 2 at 2.75 Å) and 6 Ge (2 at 2.58, 2 at 2.72 and 2 at 3.02 Å)", "Fe2": "4 Ge at 2.41 to 2.59 Å, 5 Fe at 2.44 to 2.98 Å and 1 Ba at 3.65 Å", "Fe3": "4 Ge (2 at 2.40 and 2 at 2.44 Å), 4 Fe (2 at 2.57, 1 at 2.75 and 1 at 2.94 Å) and 1 Ba at 3.72 Å [1 more Fe at 3.46 Å]", "Ge1": "4 Fe (2 at 2.40, 1 at 2.48 and 1 at 3.02 Å) and 5 Ba at 3.46 to 3.62 Å", "Ge2": "7 Fe at 2.41 to 2.72 Å and 2 Ba at 3.30 and 3.35 Å"}, "shortest_distances_of_other_pairs_Å": {"Ge–Ge": 3.44}, "lowest_mixture_of_other_formulas": [{"formula": "Fe15Ge", "space_group": "Cmmm", "share_of_atoms": 0.485, "formation_energy_eV_per_atom": -0.034, "structure_is_by_analogy": true}, {"formula": "BaGe2", "space_group": "Pnma", "share_of_atoms": 0.409, "formation_energy_eV_per_atom": -0.631, "structure_is_from": "the Materials Project"}, {"formula": "Ba3Ge4", "space_group": "P4_2/mnm", "share_of_atoms": 0.106, "formation_energy_eV_per_atom": -0.687, "structure_is_from": "the Materials Project"}], "energy_above_that_mixture_meV_per_atom": 112}, "structure": {"cell": {"a": 4.041, "b": 6.598, "c": 9.143, "alpha": 78.97, "beta": 78.81, "gamma": 73.27}, "sites": [["Ba", "2i", 0.3277, 0.7151, 0.6324], ["Fe", "1a", 0, 0, 0], ["Fe", "2i", 0.1836, 0.6136, 0.0709], ["Fe", "2i", 0.4659, 0.8475, 0.1761], ["Ge", "2i", 0.0497, 0.2464, 0.6857], ["Ge", "2i", 0.3331, 0.23, 0.0813]], "relaxed_in": "r²SCAN", "before_relaxation": {"source": "a guess, made by putting other elements into another crystal's structure, and relaxing or resizing it with learned potentials", "space_group": "C2/m", "cell": {"a": 12.65, "b": 4.036, "c": 10.028, "beta": 118.71}, "sites": [["Ba", "4i", 0.3255, 0, 0.3706], ["Fe", "2a", 0, 0, 0], ["Fe", "4i", 0.171, 0, 0.9421], ["Fe", "4i", 0.4969, 0, 0.8325], ["Ge", "4i", 0.0251, 0, 0.3046], ["Ge", "4i", 0.3443, 0, 0.9063]]}}, "notes_on_the_results": {"notes": ["The crystal's relaxation began in space group C2/m with 11 atoms in the primitive cell, and didn't keep that symmetry.", "The Ba₃Ge₄ in the mixture lies 2 meV per atom below a measured form, which is in space group Cmmm (COD 1537183).", "No other structure of this formula was found to lie lower.", "Against the structure on which the magnetic orders were first compared, the lowest one's relaxation strains the crystal by up to 2.5% and shifts atoms by up to 0.12 Å."]}, "run_times": {"relaxation_and_ground_state": ["The learned potential PET-OMat, first guess at the structure, which DFT may not use (11 atoms): 16 s on 4 vCPUs (AMD EPYC).", "r²SCAN single point, 2 runs (11 atoms): 33 s (200 k-points, light settings) and 39 s (48 k-points, spin-polarised) on 4 vCPUs (Intel Xeon).", "r²SCAN single point, 41 runs (spin-polarised): from 8 s (11 atoms, 200 k-points, light settings) to 2.5 min (44 atoms, 160 k-points) on 16 vCPUs, summing to 24 min.", "r²SCAN relaxation, 8 runs (spin-polarised): from 51 s (11 atoms, 200 k-points, 6 steps) to 4.4 min (22 atoms, 100 k-points, 8 steps) on 16 vCPUs, summing to 14 min.", "r²SCAN single point with band energies (22 atoms, 320 k-points, bands at 244 k-points, spin-polarised): 2.0 min on 16 vCPUs (AMD EPYC).", "Together these used 11 vCPU-hours."]}}